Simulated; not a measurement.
{"formula": "BaGa2Se4", "space_group": "Cccm", "property": "point defect", "of": {"defect": "interstitial Se"}, "method": {"name": "r²SCAN+rVV10 supercell at one k-point, searched from several starting structures in PBEsol, corrected for its size, and set against HSE06's band edges", "program": "VASP 6.6.1, with our DFT code for the band edges and the permittivity, and pydefect 0.10.1 for the correction"}, "notes": ["Charges from +2 to −2 were calculated, in a supercell of 56 atoms whose images lie 12.5 Å apart. There, at one mean-value k-point, away from Γ, VASP relaxed 15 defect structures with PBEsol, and then, with r²SCAN+rVV10, the best at each charge that the defect held. A relaxation stops, often at its first step in the second functional, once it is predicted to gain under 4 meV more in the first or 8 meV in the second, and that gain is counted. One that runs out of steps may have up to 50 meV left. The size correction (after Kumagai and Oba) uses a static permittivity of 8.0 to 10.9 by axis.", "The remaining notes are on the crystal's structure and ground state.", "The gap in r²SCAN+rVV10 is typically 20 to 30% too narrow, by our tests."], "values": {"host_band_gap_eV": 2.81, "stable_charges": [2, 0, -1], "transition_levels": [{"charges": "+2/0", "above_valence_band_eV": 0.91, "below_conduction_band_eV": 1.9}, {"charges": "0/-1", "above_valence_band_eV": 2.48, "below_conduction_band_eV": 0.33}], "formation_energy_with_fermi_level_at_valence_band_top_eV": {"+2": -0.97, "+1": 0.33, "0": 0.85, "-1": 3.33, "-2": 6.3}, "formation_energy_with_fermi_level_in_mid_gap_eV": 0.85, "growth_for_these_energies": {"favours_the_defect": "most", "chemical_potentials_from_elements_at_0_K_eV": {"Se": 0.0}, "in_equilibrium_with": ["elemental Se"]}, "opposite_growth": {"chemical_potentials_from_elements_at_0_K_eV": {"Se": -1.35}, "in_equilibrium_with": ["elemental Ga", "solid Ba₂Ga₂Se₅ (structure by analogy)"], "adds_to_formation_energy_eV": 1.35}, "unpaired_electrons": {"+2": 0, "0": 0, "-1": 1}, "capture_of_a_carrier": {"charge_before": 2, "captures": "electron", "zero_phonon_line_eV": 1.51, "relaxation_energy_eV": 0.71, "mean_phonon_energy_meV": 15, "huang_rhys_factor": 47.5, "classical_barrier_to_nonradiative_capture_eV": 0.23, "emission_peak_if_radiative_eV": 0.8, "emission_width_at_300_K_eV": 0.46}}, "structure": {"cell": {"a": 6.269, "b": 11.285, "c": 11.334}, "sites": [["Ba", "4a", 0, 0, 0.25], ["Ga", "8l", 0.0007, 0.2573, 0], ["Se", "8k", 0.25, 0.25, 0.163], ["Se", "8l", 0.2405, 0.9131, 0]], "relaxed_in": "r²SCAN+rVV10", "starting_structure": "a calculated one from the Materials Project"}, "ground_state": {"method": "r²SCAN+rVV10", "program": "our DFT code", "energy_above_hull_meV_per_atom": 0, "magnetic_order": "none"}, "notes_on_the_results": {"notes": ["Aligned by the mean electrostatic potential, HSE06's valence-band top lies 0.29 eV below r²SCAN+rVV10's, and its conduction-band bottom 0.33 eV above r²SCAN+rVV10's, whose gap is 2.19 eV with the supercell's settings. Unless it is said below, a deep level stays put while those edges move, so its depth changes by that edge's shift.", "The level (+2/0) takes more than one electron at once (negative U), and there the charge +1 lies 0.39 eV higher.", "At a charge of −1, with one unpaired electron and 85% of the atoms' spin on two Se, it has 1 Ga at 2.34 Å, 1 Se at 2.85 Å and 1 Ba at 3.18 Å, and one Se atom has moved 1.3 Å away from it. At a charge of 0, it has 1 Se at 2.34 Å and 1 Ga at 2.38 Å, and one Se atom has moved 1.2 Å away from it. At a charge of +2, it has 4 Se at 2.69 to 2.75 Å, and one Ba atom has moved 2.6 Å away from it.", "At a charge of −2 it or the atoms near it can rearrange, but the best such structure that was found misses being stable by 0.16 eV where it comes nearest: it has 2 Ba at 2.96 Å and 8 Se at 3.49 to 3.55 Å.", "At a charge of +2 the defect can capture an electron from the conduction-band bottom, which frees 1.51 eV. The atoms then move, by 6.6 amu^½ Å in mass-weighted distance, and give 0.71 eV to phonons, so the emission peaks at 0.80 eV. Of that relaxation, 0.09 eV is the correction for the cell's size, mostly for the ions' polarisation beyond it. The motion and its forces are only those within the cell. By the forces that set off that motion, the phonons' mean energy is 15 meV, and so the Huang–Rhys factor is 48. That makes the band 0.24 eV wide at half its height in the cold, and 0.46 eV at 300 K. The two states' parabolas cross 0.23 eV up, which is the classical barrier to capture without light. Any error in HSE06's gap passes into these energies. This capture is at the level (+2/+1), 1.30 eV above the valence-band top and 1.51 eV below the conduction-band bottom. That isn't among the levels above, since the state at a charge of +1 misses being stable by 0.39 eV where it comes nearest. In that state, with one unpaired electron and 60% of the atoms' spin on one Se, it has 4 Se at 2.67 to 3.09 Å, and one Ba atom has moved 2.5 Å away from it. Stiff modes rule the phonons' mean energy, so the Huang–Rhys factor is a lower bound. In our tests in GaN, this method's emission peaks were 0.15 to 0.9 eV too low.", "With the Fermi level less than 0.48 eV above the valence-band top its energy is below zero, so it would form until it had pushed the Fermi level back.", "Each charge's spin was chosen at a k-point that splits degenerate levels, and in PBEsol unless another came close there, so a higher one may be the true one. Only its likeliest places were calculated, so a lower one may have been missed. At a charge of +2 it has pushed one Ba so far that it may have taken that atom's site, and left that atom as the interstitial. The two may then cost less apart. Only the nearest neighbours are listed, so longer bonds may be left out. HSE06 often makes so wide a gap too narrow, by a few tenths of an eV or, in the widest, by over 2 eV, so levels may lie further from one edge or both than is given, and one just inside the true gap may be missed. The edges' error also passes into the formation energies of charged states, and of those with a shallow or localised carrier."], "on_the_method": {"known_error": "This sort of defect wasn't checked systematically, but donors' levels deeper than 0.1 eV were 0.4 eV from measured ones on average, and anion vacancies' 0.6 eV; formation energies were 0.5 eV off for Schottky and Frenkel pairs, nearly all in halides, and a like calculation of neutral oxygen vacancies was 0.8 eV off."}}, "run_times": {"this_property": ["Our DFT code, r²SCAN single point, 2 runs (14 atoms): 8 s (24 k-points) and 24 s (108 k-points) on 4 vCPUs.", "Our DFT code, r²SCAN single point with band energies, 3 runs (14 atoms, 24 k-points): from 9 s (bands at 6 k-points) to 20 s (bands at 50 k-points) on 4 vCPUs, summing to 45 s.", "Our DFT code, HSE06 single point with band energies (14 atoms, 24 k-points, bands at 2 k-points): 2.6 min on 16 vCPUs (Intel Xeon).", "Our DFT code, r²SCAN single point with band energies (14 atoms, 75 k-points, bands at 4 k-points): 24 s on 4 vCPUs (Intel Xeon).", "Our DFT code, r²SCAN DFPT Γ-point phonons, permittivity and Born charges with their ground state (14 atoms, 48 k-points, further k-points of its own for the field's response): 2.1 min on 16 vCPUs (Intel Xeon).", "pydefect, finite-size charge corrections, 22 runs: 2 to 4 s each on 4 vCPUs, summing to 60 s.", "Its runs, timed or not, include those on the perfect crystal, and any on an element, but not those behind its hull of competing phases."]}}